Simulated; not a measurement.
{"series": "Scattering at the faces of Ir (fcc), with a thin quenched layer of IrO2", "what_changes": "the face", "about": "These values are gathered from the members' own records, and the series may have further members that aren't given here. A pair of members is compared in the methods that have both. The methods disagree on it if two put it in opposite orders, each by more than any stated margin, and it's otherwise too close to tell if one is within that margin. Signs are counted likewise. A percentage is null where the mean size is within the margin. Agreement between methods doesn't show that they're right.", "quantities": [{"quantity": "drift_lost", "methods_and_checks": ["Plane-wave PAW DFT in the DFT code gave the probabilities with which the face reflects each Bloch state at the Fermi level of a half-infinite crystal into each other one. Boltzmann's equation then gave what that costs a current along the face, with the crystal's own band velocities and one mean free path for all states. Nothing is fitted. Structures were relaxed in r²SCAN (with rVV10 under a sheet), in cells about 1 nm wide, but for steps and ordered layers. A learned potential first relaxed any defects and roughness, and annealed or melted any cover that was laid at random, which may have ordered. All methods share those structures. Faces and their endings were chosen by their geometry, and not by their energies. drift_lost is 0 for a face that keeps every electron's velocity along it, and 1 for a diffuse one, and it passes 1 where electrons are turned back. One minus it is the specularity that gives a thick film the same resistivity under Fuchs' boundary condition on this crystal's own Fermi surface. That isn't the one that the free-electron formula would fit, nor the share that keeps its wavevector. The added resistivity times the thickness is for one such face on a film that is much thicker than the mean free path, and doesn't depend on that path. Both are means over the current's directions in the face, unless one is named. A point defect's cross-section is the rise in drift_lost over the flat bare face's, times the area for each defect. The atoms are frozen. Left out are roughness on scales beyond the cell, any conduction by surface states or by a covering layer itself, collisions while an electron lingers at the face, and a thin film's own quantised bands. This method missed its lab check. The main method differed from 14 measured rises in resistivity of thin single-crystal films, of 6 elemental metals, by a factor of 1.8 on average (all too low), with a guessed roughness or cover and the other face diffuse. In the one magnet it was over fourfold too low. It differed from 12 measured effects of covering or roughening a face by a factor of 2.0 on average, and on differences between one metal's covers did hardly better than predicting none. Nearly all of those measurements are from one laboratory. No compound has a firm check. Earlier calculations of scattering at faces missed too. For adsorbates in eight small cells, a cutoff of 570 eV, a thicker slab and a denser self-consistent mesh each moved drift_lost by at most 1.5%, four times the summed k-points by at most 3% (but one bare face's by 7%), and a deeper and finer relaxation by at most 6%. Cells 1.5 times as wide moved it by at most 3% for four rough faces and by +13% for an oxidised one, and raised four lone adsorbates' cross-sections by 0 to 23%. A smearing of 0.2 eV can itself change a face's reflections. Quantum wave packets, in tight-binding models fitted to DFT, were run on wide unrelaxed films 4 to 10 nm thick, with a lifetime of 15 fs. Their rise over the bulk's resistivity was the following multiple of this model's for the same finite film: 1.07 to 1.4 for rough Cu(111) and Cu(100), 1.4 to 1.6 for rough Rh(111), 1.6 to 2.4 for rough Mo(100), 0.8 to 0.9 for flat Cu(111), 1.2 to 1.3 for flat Rh(111), and 1.6 to 1.9 for flat Mo(100). On flat Cu(100) they gave a rise of 2 to 4%, where this model gives under 0.5%."], "members": [{"member": "Ir(111)", "r²SCAN": 0.822, "PBEsol": 0.831, "LAK": 0.822, "PBEsol+SOC": 0.823}, {"member": "Ir(100)", "note": "Its two samples' drift_lost differs by 0.07.", "r²SCAN": 0.907, "PBEsol": 0.898, "LAK": 0.904, "PBEsol+SOC": 0.886}, {"member": "Ir(110)", "r²SCAN": 0.844, "PBEsol": 0.849, "LAK": 0.858, "PBEsol+SOC": 0.815}], "agreement": {"margin": 0.02, "all methods": {"on_each_member's_sign": {"agree": 3, "disagree": 0}, "on_each_pair's_order": {"agree": 2, "disagree": 0, "too_close_to_tell": 1}}, "PBEsol against r²SCAN": {"on_each_member's_sign": {"agree": 3, "disagree": 0}, "on_each_pair's_order": {"agree": 2, "disagree": 0, "too_close_to_tell": 1}, "mean_difference": 0.00167, "mean_absolute_difference_as_percent_of_the_mean_size": 0.9, "mean_absolute_difference_in_changes_between_members_as_percent_of_their_mean_size": 21.2}, "LAK against r²SCAN": {"on_each_member's_sign": {"agree": 3, "disagree": 0}, "on_each_pair's_order": {"agree": 3, "disagree": 0}, "mean_difference": 0.00367, "mean_absolute_difference_as_percent_of_the_mean_size": 0.7, "mean_absolute_difference_in_changes_between_members_as_percent_of_their_mean_size": 20.0}, "PBEsol+SOC against r²SCAN": {"on_each_member's_sign": {"agree": 3, "disagree": 0}, "on_each_pair's_order": {"agree": 2, "disagree": 0, "too_close_to_tell": 1}, "mean_difference": -0.0163, "mean_absolute_difference_as_percent_of_the_mean_size": 2.0, "mean_absolute_difference_in_changes_between_members_as_percent_of_their_mean_size": 35.3}}}, {"quantity": "one face's added resistivity times the film's thickness, in µΩ cm nm", "methods_and_checks": ["Plane-wave PAW DFT in the DFT code gave the probabilities with which the face reflects each Bloch state at the Fermi level of a half-infinite crystal into each other one. Boltzmann's equation then gave what that costs a current along the face, with the crystal's own band velocities and one mean free path for all states. Nothing is fitted. Structures were relaxed in r²SCAN (with rVV10 under a sheet), in cells about 1 nm wide, but for steps and ordered layers. A learned potential first relaxed any defects and roughness, and annealed or melted any cover that was laid at random, which may have ordered. All methods share those structures. Faces and their endings were chosen by their geometry, and not by their energies. drift_lost is 0 for a face that keeps every electron's velocity along it, and 1 for a diffuse one, and it passes 1 where electrons are turned back. One minus it is the specularity that gives a thick film the same resistivity under Fuchs' boundary condition on this crystal's own Fermi surface. That isn't the one that the free-electron formula would fit, nor the share that keeps its wavevector. The added resistivity times the thickness is for one such face on a film that is much thicker than the mean free path, and doesn't depend on that path. Both are means over the current's directions in the face, unless one is named. A point defect's cross-section is the rise in drift_lost over the flat bare face's, times the area for each defect. The atoms are frozen. Left out are roughness on scales beyond the cell, any conduction by surface states or by a covering layer itself, collisions while an electron lingers at the face, and a thin film's own quantised bands. This method missed its lab check. The main method differed from 14 measured rises in resistivity of thin single-crystal films, of 6 elemental metals, by a factor of 1.8 on average (all too low), with a guessed roughness or cover and the other face diffuse. In the one magnet it was over fourfold too low. It differed from 12 measured effects of covering or roughening a face by a factor of 2.0 on average, and on differences between one metal's covers did hardly better than predicting none. Nearly all of those measurements are from one laboratory. No compound has a firm check. Earlier calculations of scattering at faces missed too. For adsorbates in eight small cells, a cutoff of 570 eV, a thicker slab and a denser self-consistent mesh each moved drift_lost by at most 1.5%, four times the summed k-points by at most 3% (but one bare face's by 7%), and a deeper and finer relaxation by at most 6%. Cells 1.5 times as wide moved it by at most 3% for four rough faces and by +13% for an oxidised one, and raised four lone adsorbates' cross-sections by 0 to 23%. A smearing of 0.2 eV can itself change a face's reflections. Quantum wave packets, in tight-binding models fitted to DFT, were run on wide unrelaxed films 4 to 10 nm thick, with a lifetime of 15 fs. Their rise over the bulk's resistivity was the following multiple of this model's for the same finite film: 1.07 to 1.4 for rough Cu(111) and Cu(100), 1.4 to 1.6 for rough Rh(111), 1.6 to 2.4 for rough Mo(100), 0.8 to 0.9 for flat Cu(111), 1.2 to 1.3 for flat Rh(111), and 1.6 to 1.9 for flat Mo(100). On flat Cu(100) they gave a rise of 2 to 4%, where this model gives under 0.5%."], "members": [{"member": "Ir(111)", "r²SCAN": 4.82, "PBEsol": 4.88, "LAK": 4.86, "PBEsol+SOC": 5.13}, {"member": "Ir(100)", "note": "Its two samples' drift_lost differs by 0.07.", "r²SCAN": 6.72, "PBEsol": 6.59, "LAK": 6.79, "PBEsol+SOC": 6.81}, {"member": "Ir(110)", "r²SCAN": 5.89, "PBEsol": 5.89, "LAK": 6.08, "PBEsol+SOC": 5.99}], "agreement": {"margin": 0.3, "all methods": {"on_each_member's_sign": {"agree": 3, "disagree": 0}, "on_each_pair's_order": {"agree": 3, "disagree": 0}}, "PBEsol against r²SCAN": {"on_each_member's_sign": {"agree": 3, "disagree": 0}, "on_each_pair's_order": {"agree": 3, "disagree": 0}, "mean_difference": -0.0233, "mean_absolute_difference_as_percent_of_the_mean_size": 1.1, "mean_absolute_difference_in_changes_between_members_as_percent_of_their_mean_size": 10.0}, "LAK against r²SCAN": {"on_each_member's_sign": {"agree": 3, "disagree": 0}, "on_each_pair's_order": {"agree": 3, "disagree": 0}, "mean_difference": 0.1, "mean_absolute_difference_as_percent_of_the_mean_size": 1.7, "mean_absolute_difference_in_changes_between_members_as_percent_of_their_mean_size": 7.9}, "PBEsol+SOC against r²SCAN": {"on_each_member's_sign": {"agree": 3, "disagree": 0}, "on_each_pair's_order": {"agree": 3, "disagree": 0}, "mean_difference": 0.167, "mean_absolute_difference_as_percent_of_the_mean_size": 2.9, "mean_absolute_difference_in_changes_between_members_as_percent_of_their_mean_size": 11.6}}}]}